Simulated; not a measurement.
{"formula": "PtZn2Ga8", "space_group": "C2/m", "property": "relaxed structure and formation energy", "method": {"name": "r²SCAN", "program": "dft", "known_error": "On alloys and other crystals with few anions or none in our tests, it missed measured formation enthalpies by 0.05 eV per atom and volumes by 1.5% on average. Its competing phases and elements may have used any of our builds. Put on one zero, their energies agreed within 0.13 meV per atom in nine of ten, but about one magnetic run in fifty ended in another state."}, "notes": ["A learned potential took the relaxation's first steps, and DFT finished it. No distortion of lower symmetry was looked for, except any that an order of spins or orbitals brings, so the crystal may be unstable against one.", "The values with spin–orbit coupling rest on a further run, with no atom moved. All the others leave it out.", "The hull is built from a list of measured and predicted phases of these elements, in the same method. Most of those were relaxed by a learned potential and then loosely by DFT, which in a few left the potential's cell as it was.", "In our tests the cohesive energies of 22 transition metals missed by 0.4 eV per atom on average, and a compound carries its elements' errors in proportion.", "The states at the Fermi level are averaged over about 0.1 eV.", "A label such as Ga1 counts that element's sites, in the structure's order.", "The formation energy is relative to fcc Pt, hcp Zn and α-Ga.", "Our list of phases has no other structure of this formula, so none was compared."], "structure": {"cell": {"a": 10.55, "b": 8.107, "c": 4.742, "beta": 103.05}, "sites": [["Pt", "2a", 0, 0, 0], ["Zn", "4i", 0.1248, 0, 0.5543], ["Ga", "4i", 0.2484, 0, 0.138], ["Ga", "4i", 0.3729, 0, 0.7054], ["Ga", "8j", 0.0636, 0.2823, 0.7865]], "relaxed_in": "r²SCAN", "before_relaxation": {"source": "a calculated one from the Alexandria database", "space_group": "C2/m", "cell": {"a": 10.725, "b": 8.043, "c": 4.918, "beta": 103.73}, "sites": [["Pt", "2a", 0, 0, 0], ["Zn", "4i", 0.1248, 0, 0.5413], ["Ga", "4i", 0.2469, 0, 0.1208], ["Ga", "4i", 0.3711, 0, 0.6905], ["Ga", "8j", 0.0629, 0.2841, 0.7871]]}}, "values": {"formation_energy_eV_per_atom": -0.084, "energy_above_hull_meV_per_atom": 93, "cohesive_energy_eV_per_atom": 2.93, "band_gap_eV": 0.0, "states_at_fermi_level_per_eV_per_atom": 0.28, "unenhanced_sommerfeld_coefficient_mJ_per_K2_per_mol_of_atoms": 0.65, "density_g_per_cm3": 7.43, "volume_Å3_per_atom": 17.96, "magnetic_order": "none", "formation_energy_with_spin_orbit_eV_per_atom": -0.08, "band_gap_with_spin_orbit_eV": 0.0, "states_at_fermi_level_with_spin_orbit_per_eV_per_atom": 0.27, "dimensions_of_bonding": 3, "is_polar": false, "nearest_neighbours_Å": {"Pt–Ga": 2.55, "Zn–Ga": 2.55, "Ga–Ga": 2.62}, "neighbours": {"Pt": "6 Ga (2 at 2.55 and 4 at 2.65 Å) and 4 Zn (2 at 2.66 and 2 at 2.73 Å)", "Zn": "5 Ga at 2.55 to 2.78 Å, 1 Zn at 2.57 Å and 2 Pt at 2.66 and 2.73 Å", "Ga1": "1 Pt at 2.55 Å, 2 Zn at 2.60 and 2.78 Å and 6 Ga (4 at 2.62 to 2.71 and 2 at 3.22 Å)", "Ga2": "1 Zn at 2.55 Å and 8 Ga at 2.64 to 3.12 Å", "Ga3": "7 Ga at 2.62 to 3.22 Å, 1 Pt at 2.65 Å and 1 Zn at 2.68 Å"}, "lowest_mixture_of_other_formulas": [{"formula": "Ga", "share_of_atoms": 0.438}, {"formula": "PtGa5", "space_group": "P2_1/m", "share_of_atoms": 0.347, "formation_energy_eV_per_atom": -0.323, "structure_is_from": "the Materials Project"}, {"formula": "Pt2Zn11", "space_group": "I-43m", "share_of_atoms": 0.215, "formation_energy_eV_per_atom": -0.306, "structure_is_by_analogy": true}], "energy_above_that_mixture_meV_per_atom": 93}, "notes_on_the_results": {"notes": ["No moments survive from a start with parallel spins."]}, "run_times": {"relaxation_and_ground_state": ["The learned potential PET-MAD, first guess at the structure, which DFT may not use (11 atoms): 19 s on 4 vCPUs (AMD EPYC).", "r²SCAN single point, 2 runs (11 atoms): 8 s (189 k-points, light settings) and 17 s (54 k-points, spin-polarised) on 4 vCPUs.", "r²SCAN single point, 2 runs (11 atoms): 7 s (189 k-points, spin-polarised, light settings) and 14 s (432 k-points) on 16 vCPUs.", "r²SCAN relaxation, 2 runs (11 atoms): 19 s (216 k-points, 7 steps) and 41 s (432 k-points, 6 steps) on 16 vCPUs (Intel Xeon).", "r²SCAN single point with band energies (11 atoms, 252 k-points, bands at 326 k-points): 9 s on 16 vCPUs (AMD EPYC).", "r²SCAN single point with density of states (11 atoms, 108 k-points, 864-point k-mesh for the density of states): 7 s on 16 vCPUs (AMD EPYC).", "r²SCAN+SOC single point with density of states (11 atoms, 108 k-points, 864-point k-mesh for the density of states): 42 s on 16 vCPUs (Intel Xeon).", "Together these used 40 vCPU-minutes."]}}